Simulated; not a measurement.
{"formula": "GaSCl", "space_group": "Pmn2_1", "property": "orbital make-up of the electronic states", "method": {"name": "r²SCAN+rVV10, with Löwdin's projections of the states", "program": "our DFT code", "known_error": "In our tests on 61 crystals, our DFT code and VASP agreed within 0.05 eV on a centre and 1 point on a share nine times in ten, but another choice of orbitals often changes a share by 10 to 60% of itself, and typically moves a centre by 0.1 eV, or by 0.3 for an early metal's d and 0.7 for a metal's p."}, "notes": ["Our DFT code projects the states on free atoms' orbitals, made orthogonal by Löwdin's method, and our own script averages over energy, so counts and shares are approximate.", "A shell's centre is the mean energy of the middle 80% of its filled states, over all its element's atoms, and its marks are the means around their 10% and 90% points. Its count includes its share of the bonds, so a formally empty shell has one too.", "Energies are from the valence-band top, and states are counted down to −17 eV. A shell may have gaps between its marks, so its centre is a mean and needn't be a level. Weight in a distant band can pull a mark far out, and the centre too.", "The shares of the highest filled and the lowest empty state are means over any states that are degenerate with them. Those within 0.3 eV can differ, since a flatter band nearby can outweigh that state.", "The rest of the states lies in shells that aren't named, such as most elements' outer s, or in no orbital, as between the atoms.", "The remaining notes are on the crystal's structure and ground state.", "The gap in r²SCAN+rVV10 is typically 20 to 30% too narrow, by our tests."], "structure": {"cell": {"a": 3.646, "b": 7.365, "c": 5.232}, "sites": [["Ga", "2a", 0, 0.1279, 0], ["S", "2a", 0, 0.8612, 0.2306], ["Cl", "2a", 0, 0.3653, 0.2337]], "relaxed_in": "r²SCAN+rVV10", "starting_structure": "a calculated one from the Alexandria database"}, "values": {"filled_shells": {"Ga 4s": {"electrons_per_atom": 0.9, "centre_eV": -7.18, "lower_mark_eV": -13.9, "upper_mark_eV": -4.1}, "Ga 4p": {"electrons_per_atom": 1.6, "centre_eV": null, "lower_mark_eV": null, "upper_mark_eV": -1.6}, "S 3p": {"electrons_per_atom": 4.5, "centre_eV": -2.3, "lower_mark_eV": null, "upper_mark_eV": -0.4}, "Cl 3p": {"electrons_per_atom": 5.4, "centre_eV": -1.41, "lower_mark_eV": -3.6, "upper_mark_eV": -0.3}}, "shares_within_0.3_eV_of_the_valence_band_top_percent": {"Cl 3p": 64, "S 3p": 33, "Ga 4p": 1, "the rest": 2}, "shares_within_0.3_eV_of_the_conduction_band_bottom_percent": {"Ga 4s": 48, "S 3p": 19, "Cl 3p": 9, "Ga 4p": 6, "the rest": 18}, "shares_of_the_highest_filled_state_percent": {"Cl 3p": 77, "S 3p": 21, "the rest": 1}, "shares_of_the_lowest_empty_state_percent": {"Ga 4s": 52, "S 3p": 18, "Cl 3p": 8, "Ga 4p": 4, "the rest": 19}}, "ground_state": {"method": "r²SCAN+rVV10", "program": "our DFT code", "energy_above_hull_meV_per_atom": 0, "magnetic_order": "none"}, "notes_on_the_results": {"notes": ["Part of Ga 4p lies far down, among the s bands, which pull its lower mark down to −13.7 eV, and can pull its centre too, which comes out at −5.88 eV, so neither is given as a value.", "Part of S 3p lies far down, among the s bands, which pull its lower mark down to −5.6 eV, so that isn't given as a value."]}, "run_times": {"this_property": ["Our DFT code, r²SCAN+rVV10 single point with density of states (6 atoms, 140 k-points, 1,320-point k-mesh for the density of states): 27 s on 16 vCPUs (Intel Xeon)."]}}